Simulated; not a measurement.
{"material": "amorphous La₀.₆Al₀.₄O₀.₉₁N₀.₃₉ on 4H-SiC", "family": "amorphous insulators on GaN and silicon carbide", "design": {"channel": "4H-SiC", "host": "La", "guest": "Al", "share": 0.4, "nitrogen": 0.3}, "what": "one periodic stack of amorphous La₀.₆Al₀.₄O₀.₉₁N₀.₃₉ and 4H-SiC(0001), with two interfaces", "formula": "Al18La27C120H24N21O48Si120", "method": "Quenched from the melt with the learned potential PET-MAD, and partly relaxed in r²SCAN with the channel's inner planes held. The barriers use this stack's line-up, HSE06 edges for the channel, and dielectric-dependent PBE0 edges for the vibrating glass. The channel is two mirrored halves, whose backs are capped with hydrogen and face each other across a gap.", "check_against_measurements": {"summary": "Barriers for holes were compared with 18 photoemission values from three groups, mostly of simple oxides on GaN. A change of insulator within one group's values was 0.63 eV off, against 1.03 eV for predicting no change, but among the metal oxides alone it was hardly better than predicting no change. Barriers for electrons failed the same check (1.6 eV off, no better than no change), and oxynitrides, the interface's own dipole and the other properties are unchecked.", "properties": {"barrier for holes": {"bar": "missed, with an error in a change of 0.63 eV, where 0.5 was allowed and predicting no change gives 1.03", "least_change_taken_as_resolved": "0.65 eV"}}, "failed": {"barrier for electrons": "an error in a change of 1.63 eV, against a bar of 0.50 and 1.60 for predicting no change"}}, "known_limit": "Against 12 measured cases on GaN and SiC, ten of this method's conduction edges were within about 0.8 eV, as often high as low. MgO's was about 3 eV too low, and that of an oxide of Al and Ti 1.5 eV too high. So a change in the barrier for electrons between insulators was no better than predicting none.", "caveats": ["By our own rule, a cell is partly crystallised if its cations' strongest Bragg peak is over half a perfect crystal's. Glassy ones have 0.15 to 0.4 of it, and some lie between.", "The hybrid's gaps of these glasses can miss those of real films by about 2 eV either way. Silica's is 9.9 eV against a measured 8.9 (Afanas'ev and Stesmans, 2000), and MgO's barriers on GaN are 2.3 eV for holes and 0.1 for electrons, against a measured 1.2 and 2.8 (Supardan and colleagues, 2019)."], "quench_ps": 13.8, "partly_crystallised": false, "strongest_bragg_peak_of_the_cations": 0.172, "barriers_ev": {"electrons": 0.611, "holes": 0.111}, "r2scan_gap_at_one_k_point_ev": 1.088, "largest_force_left_ev_angstrom": 0.48, "structure_from_learned_potential": {"lattice_angstrom": [[9.228, 5.328, 0.0], [-9.228, 5.328, 0.0], [0.0, 0.0, 47.531]], "sites_fractional": [["Si", 0.996, 0.5053, 0.5757], ["Si", 0.1652, 0.8354, 0.5767], ["Si", 0.9978, 0.0057, 0.5795], ["Si", 0.167, 0.3445, 0.5812], ["Si", 0.3359, 0.6735, 0.5741], ["Si", 0.3357, 0.1681, 0.5789], ["Si", 0.5002, 0.4996, 0.5779], ["Si", 0.6621, 0.8283, 0.5764], ["Si", 0.5078, 0.004, 0.5759], ["Si", 0.6676, 0.334, 0.5777], ["Si", 0.8288, 0.666, 0.5776], ["Si", 0.8339, 0.1724, 0.5728], ["C", 0.1654, 0.6696, 0.5624], ["C", 0.3358, 0.0022, 0.5644], ["C", 0.1674, 0.1726, 0.5666], ["C", 0.3339, 0.5025, 0.5641], ["C", 0.5026, 0.8368, 0.5621], ["C", 0.4997, 0.333, 0.5643], ["C", 0.6645, 0.6653, 0.5632], ["C", 0.8308, 0.9996, 0.5639], ["C", 0.6674, 0.171, 0.5619], ["C", 0.8303, 0.5015, 0.5631], ["C", 0.9975, 0.8372, 0.5647], ["C", 0.0027, 0.3397, 0.5636], ["Si", 0.1661, 0.6672, 0.5232], ["Si", 0.3337, 0.0007, 0.5241], ["Si", 0.167, 0.1682, 0.5252], ["Si", 0.333, 0.4993, 0.5242], ["Si", 0.5006, 0.8338, 0.523], ["Si", 0.4997, 0.3331, 0.5243], ["Si", 0.6661, 0.6661, 0.5238], ["Si", 0.8331, 0.9999, 0.5238], ["Si", 0.6669, 0.1677, 0.5229], ["Si", 0.8324, 0.5002, 0.5237], ["Si", 0.9993, 0.8344, 0.5244], ["Si", 0.001, 0.3344, 0.5237], ["C", 0.1667, 0.5, 0.5105], ["C", 0.3333, 0.8333, 0.5105], ["C", 0.1667, 1.0, 0.5105], ["C", 0.3333, 0.3333, 0.5105], ["C", 0.5, 0.6667, 0.5105], ["C", 0.5, 0.1667, 0.5105], ["C", 0.6667, 0.5, 0.5105], ["C", 0.8333, 0.8333, 0.5105], ["C", 0.6667, 1.0, 0.5105], ["C", 0.8333, 0.3333, 0.5105], ["C", 0.0, 0.6667, 0.5105], ["C", 0.0, 0.1667, 0.5105], ["Si", 0.1667, 0.5, 0.4706], ["Si", 0.3333, 0.8333, 0.4706], ["Si", 0.1667, 1.0, 0.4706], ["Si", 0.3333, 0.3333, 0.4706], ["Si", 0.5, 0.6667, 0.4706], ["Si", 0.5, 0.1667, 0.4706], ["Si", 0.6667, 0.5, 0.4706], ["Si", 0.8333, 0.8333, 0.4706], ["Si", 0.6667, 1.0, 0.4706], ["Si", 0.8333, 0.3333, 0.4706], ["Si", 0.0, 0.6667, 0.4706], ["Si", 0.0, 0.1667, 0.4706], ["C", 0.1667, 0.6667, 0.4573], ["C", 0.3333, 0.0, 0.4573], ["C", 0.1667, 0.1667, 0.4573], ["C", 0.3333, 0.5, 0.4573], ["C", 0.5, 0.8333, 0.4573], ["C", 0.5, 0.3333, 0.4573], ["C", 0.6667, 0.6667, 0.4573], ["C", 0.8333, 0.0, 0.4573], ["C", 0.6667, 0.1667, 0.4573], ["C", 0.8333, 0.5, 0.4573], ["C", 0.0, 0.8333, 0.4573], ["C", 0.0, 0.3333, 0.4573], ["Si", 0.1667, 0.6667, 0.4176], ["Si", 0.3333, 0.0, 0.4176], ["Si", 0.1667, 0.1667, 0.4176], ["Si", 0.3333, 0.5, 0.4176], ["Si", 0.5, 0.8333, 0.4176], ["Si", 0.5, 0.3333, 0.4176], ["Si", 0.6667, 0.6667, 0.4176], ["Si", 0.8333, 0.0, 0.4176], ["Si", 0.6667, 0.1667, 0.4176], ["Si", 0.8333, 0.5, 0.4176], ["Si", 0.0, 0.8333, 0.4176], ["Si", 0.0, 0.3333, 0.4176], ["C", 1.0, 0.5, 0.4045], ["C", 0.1667, 0.8333, 0.4045], ["C", 0.0, 0.0, 0.4045], ["C", 0.1667, 0.3333, 0.4045], ["C", 0.3333, 0.6667, 0.4045], ["C", 0.3333, 0.1667, 0.4045], ["C", 0.5, 0.5, 0.4045], ["C", 0.6667, 0.8333, 0.4045], ["C", 0.5, 1.0, 0.4045], ["C", 0.6667, 0.3333, 0.4045], ["C", 0.8333, 0.6667, 0.4045], ["C", 0.8333, 0.1667, 0.4045], ["Si", 1.0, 0.5, 0.3647], ["Si", 0.1667, 0.8333, 0.3647], ["Si", 0.0, 0.0, 0.3647], ["Si", 0.1667, 0.3333, 0.3647], ["Si", 0.3333, 0.6667, 0.3647], ["Si", 0.3333, 0.1667, 0.3647], ["Si", 0.5, 0.5, 0.3647], ["Si", 0.6667, 0.8333, 0.3647], ["Si", 0.5, 1.0, 0.3647], ["Si", 0.6667, 0.3333, 0.3647], ["Si", 0.8333, 0.6667, 0.3647], ["Si", 0.8333, 0.1667, 0.3647], ["C", 0.1667, 0.6667, 0.3514], ["C", 0.3333, 0.0, 0.3514], ["C", 0.1667, 0.1667, 0.3514], ["C", 0.3333, 0.5, 0.3514], ["C", 0.5, 0.8333, 0.3514], ["C", 0.5, 0.3333, 0.3514], ["C", 0.6667, 0.6667, 0.3514], ["C", 0.8333, 0.0, 0.3514], ["C", 0.6667, 0.1667, 0.3514], ["C", 0.8333, 0.5, 0.3514], ["C", 0.0, 0.8333, 0.3514], ["C", 0.0, 0.3333, 0.3514], ["H", 0.1667, 0.6667, 0.3289], ["H", 0.3333, 0.0, 0.3289], ["H", 0.1667, 0.1667, 0.3289], ["H", 0.3333, 0.5, 0.3289], ["H", 0.5, 0.8333, 0.3289], ["H", 0.5, 0.3333, 0.3289], ["H", 0.6667, 0.6667, 0.3289], ["H", 0.8333, 0.0, 0.3289], ["H", 0.6667, 0.1667, 0.3289], ["H", 0.8333, 0.5, 0.3289], ["H", 0.0, 0.8333, 0.3289], ["H", 0.0, 0.3333, 0.3289], ["Si", 0.9974, 0.4943, 0.9985], ["Si", 0.1648, 0.8313, 0.9991], ["Si", 0.997, 0.9992, 0.9976], ["Si", 0.1694, 0.3317, 0.9989], ["Si", 0.3259, 0.6615, 0.9987], ["Si", 0.3478, 0.1671, 0.9983], ["Si", 0.4985, 0.5053, 0.998], ["Si", 0.666, 0.8349, 0.9997], ["Si", 0.4978, 0.0007, 0.0067], ["Si", 0.6686, 0.3362, 0.0053], ["Si", 0.828, 0.6621, 0.9977], ["Si", 0.8339, 0.1647, 0.0008], ["C", 0.162, 0.6637, 0.0127], ["C", 0.3295, 0.9971, 0.0147], ["C", 0.1721, 0.165, 0.0112], ["C", 0.3322, 0.4991, 0.0131], ["C", 0.4968, 0.8311, 0.0134], ["C", 0.502, 0.3395, 0.0133], ["C", 0.6649, 0.6673, 0.0129], ["C", 0.8322, 0.9995, 0.0139], ["C", 0.6681, 0.1677, 0.0145], ["C", 0.8371, 0.5017, 0.0138], ["C", 0.9974, 0.8312, 0.0117], ["C", 0.0011, 0.331, 0.0127], ["Si", 0.1654, 0.6658, 0.0524], ["Si", 0.3316, 0.9992, 0.0538], ["Si", 0.1678, 0.1662, 0.0518], ["Si", 0.3332, 0.4998, 0.0526], ["Si", 0.4992, 0.8322, 0.0533], ["Si", 0.4999, 0.3351, 0.0531], ["Si", 0.6666, 0.6669, 0.0524], ["Si", 0.8338, 0.9996, 0.0529], ["Si", 0.6672, 0.1669, 0.0544], ["Si", 0.8345, 0.5012, 0.0533], ["Si", 0.9991, 0.8329, 0.0519], ["Si", 0.001, 0.3332, 0.0526], ["C", 0.1667, 0.5, 0.0661], ["C", 0.3333, 0.8333, 0.0661], ["C", 0.1667, 1.0, 0.0661], ["C", 0.3333, 0.3333, 0.0661], ["C", 0.5, 0.6667, 0.0661], ["C", 0.5, 0.1667, 0.0661], ["C", 0.6667, 0.5, 0.0661], ["C", 0.8333, 0.8333, 0.0661], ["C", 0.6667, 1.0, 0.0661], ["C", 0.8333, 0.3333, 0.0661], ["C", 0.0, 0.6667, 0.0661], ["C", 0.0, 0.1667, 0.0661], ["Si", 0.1667, 0.5, 0.1059], ["Si", 0.3333, 0.8333, 0.1059], ["Si", 0.1667, 1.0, 0.1059], ["Si", 0.3333, 0.3333, 0.1059], ["Si", 0.5, 0.6667, 0.1059], ["Si", 0.5, 0.1667, 0.1059], ["Si", 0.6667, 0.5, 0.1059], ["Si", 0.8333, 0.8333, 0.1059], ["Si", 0.6667, 1.0, 0.1059], ["Si", 0.8333, 0.3333, 0.1059], ["Si", 0.0, 0.6667, 0.1059], ["Si", 0.0, 0.1667, 0.1059], ["C", 0.1667, 0.6667, 0.1192], ["C", 0.3333, 0.0, 0.1192], ["C", 0.1667, 0.1667, 0.1192], ["C", 0.3333, 0.5, 0.1192], ["C", 0.5, 0.8333, 0.1192], ["C", 0.5, 0.3333, 0.1192], ["C", 0.6667, 0.6667, 0.1192], ["C", 0.8333, 0.0, 0.1192], ["C", 0.6667, 0.1667, 0.1192], ["C", 0.8333, 0.5, 0.1192], ["C", 0.0, 0.8333, 0.1192], ["C", 0.0, 0.3333, 0.1192], ["Si", 0.1667, 0.6667, 0.1589], ["Si", 0.3333, 0.0, 0.1589], ["Si", 0.1667, 0.1667, 0.1589], ["Si", 0.3333, 0.5, 0.1589], ["Si", 0.5, 0.8333, 0.1589], ["Si", 0.5, 0.3333, 0.1589], ["Si", 0.6667, 0.6667, 0.1589], ["Si", 0.8333, 0.0, 0.1589], ["Si", 0.6667, 0.1667, 0.1589], ["Si", 0.8333, 0.5, 0.1589], ["Si", 0.0, 0.8333, 0.1589], ["Si", 0.0, 0.3333, 0.1589], ["C", 1.0, 0.5, 0.172], ["C", 0.1667, 0.8333, 0.172], ["C", 0.0, 0.0, 0.172], ["C", 0.1667, 0.3333, 0.172], ["C", 0.3333, 0.6667, 0.172], ["C", 0.3333, 0.1667, 0.172], ["C", 0.5, 0.5, 0.172], ["C", 0.6667, 0.8333, 0.172], ["C", 0.5, 1.0, 0.172], ["C", 0.6667, 0.3333, 0.172], ["C", 0.8333, 0.6667, 0.172], ["C", 0.8333, 0.1667, 0.172], ["Si", 1.0, 0.5, 0.2119], ["Si", 0.1667, 0.8333, 0.2119], ["Si", 0.0, 0.0, 0.2119], ["Si", 0.1667, 0.3333, 0.2119], ["Si", 0.3333, 0.6667, 0.2119], ["Si", 0.3333, 0.1667, 0.2119], ["Si", 0.5, 0.5, 0.2119], ["Si", 0.6667, 0.8333, 0.2119], ["Si", 0.5, 1.0, 0.2119], ["Si", 0.6667, 0.3333, 0.2119], ["Si", 0.8333, 0.6667, 0.2119], ["Si", 0.8333, 0.1667, 0.2119], ["C", 0.1667, 0.6667, 0.2252], ["C", 0.3333, 0.0, 0.2252], ["C", 0.1667, 0.1667, 0.2252], ["C", 0.3333, 0.5, 0.2252], ["C", 0.5, 0.8333, 0.2252], ["C", 0.5, 0.3333, 0.2252], ["C", 0.6667, 0.6667, 0.2252], ["C", 0.8333, 0.0, 0.2252], ["C", 0.6667, 0.1667, 0.2252], ["C", 0.8333, 0.5, 0.2252], ["C", 0.0, 0.8333, 0.2252], ["C", 0.0, 0.3333, 0.2252], ["H", 0.1667, 0.6667, 0.2477], ["H", 0.3333, 0.0, 0.2477], ["H", 0.1667, 0.1667, 0.2477], ["H", 0.3333, 0.5, 0.2477], ["H", 0.5, 0.8333, 0.2477], ["H", 0.5, 0.3333, 0.2477], ["H", 0.6667, 0.6667, 0.2477], ["H", 0.8333, 0.0, 0.2477], ["H", 0.6667, 0.1667, 0.2477], ["H", 0.8333, 0.5, 0.2477], ["H", 0.0, 0.8333, 0.2477], ["H", 0.0, 0.3333, 0.2477], ["N", 0.1865, 0.6423, 0.6586], ["La", 0.5216, 0.6667, 0.8776], ["Al", 0.3755, 0.1351, 0.7109], ["O", 0.1415, 0.1799, 0.9033], ["La", 0.9939, 0.301, 0.9267], ["O", 0.3496, 0.5082, 0.8056], ["O", 0.7018, 0.4407, 0.8431], ["Al", 0.3772, 0.4292, 0.7048], ["O", 0.6715, 0.3242, 0.6115], ["O", 0.5935, 0.9, 0.7309], ["La", 0.1904, 0.0567, 0.9366], ["O", 0.886, 0.1714, 0.6709], ["N", 0.0854, 0.2045, 0.8082], ["O", 0.2682, 0.7069, 0.7584], ["La", 0.2881, 0.191, 0.8234], ["O", 0.836, 0.1504, 0.745], ["O", 0.9793, 0.932, 0.7661], ["O", 0.4639, 0.163, 0.6763], ["O", 0.1801, 0.3455, 0.9642], ["Al", 0.1641, 0.3944, 0.7977], ["Al", 0.6736, 0.0062, 0.7611], ["O", 0.5495, 0.3557, 0.7803], ["N", 0.8125, 0.104, 0.842], ["N", 0.8119, 0.0613, 0.9125], ["La", 0.1325, 0.8361, 0.7693], ["O", 0.8705, 0.673, 0.8048], ["Al", 0.5613, 0.338, 0.8688], ["O", 0.5084, 0.9248, 0.8387], ["O", 0.4325, 0.9223, 0.9022], ["La", 0.9803, 0.6971, 0.6453], ["O", 0.1786, 0.8407, 0.9648], ["La", 0.3639, 0.7963, 0.7072], ["N", 0.6334, 0.1219, 0.7858], ["N", 0.2431, 0.9414, 0.7193], ["La", 0.6057, 0.3997, 0.6497], ["N", 0.8141, 0.4164, 0.6819], ["Al", 0.2582, 0.3391, 0.8848], ["O", 0.1203, 0.3857, 0.762], ["O", 0.3352, 0.6856, 0.6086], ["La", 0.6067, 0.3616, 0.943], ["O", 0.5045, 0.4977, 0.6122], ["O", 0.1103, 0.3484, 0.8654], ["N", 0.3217, 0.6612, 0.9634], ["La", 0.7382, 0.7698, 0.7123], ["O", 0.8189, 0.1554, 0.9666], ["Al", 0.8826, 0.5392, 0.7118], ["O", 0.6783, 0.6813, 0.6703], ["La", 0.1844, 0.1859, 0.6446], ["N", 0.0149, 0.4258, 0.8138], ["La", 0.6258, 0.5535, 0.813], ["La", 0.9989, 0.6613, 0.9319], ["Al", 0.1886, 0.5383, 0.7411], ["O", 0.0214, 0.5109, 0.7267], ["O", 0.084, 0.862, 0.9034], ["O", 0.8187, 0.6538, 0.6115], ["La", 0.36, 0.9575, 0.6423], ["O", 0.9686, 0.9775, 0.7067], ["O", 0.2852, 0.2405, 0.7147], ["Al", 0.8185, 0.0005, 0.9483], ["O", 0.2732, 0.6685, 0.8599], ["O", 0.9448, 0.7194, 0.7016], ["La", 0.6533, 0.1064, 0.8799], ["O", 0.1794, 0.7756, 0.8157], ["O", 0.3397, 0.1622, 0.6139], ["N", 0.6605, 0.8404, 0.9637], ["N", 0.1641, 0.3732, 0.6175], ["N", 0.6494, 0.315, 0.9007], ["Al", 0.1735, 0.5255, 0.8821], ["Al", 0.6674, 0.6824, 0.9484], ["O", 0.7859, 0.5083, 0.7438], ["La", 0.9037, 0.9321, 0.8121], ["O", 0.6687, 0.8983, 0.7912], ["O", 0.9847, 0.0219, 0.6138], ["N", 0.9836, 0.0066, 0.9624], ["La", 0.6837, 0.1557, 0.6978], ["O", 0.6871, 0.7051, 0.9119], ["Al", 0.6605, 0.0285, 0.8166], ["O", 0.544, 0.9276, 0.6693], ["Al", 0.0831, 0.9055, 0.6986], ["O", 0.4498, 0.1508, 0.8571], ["Al", 0.1702, 0.5518, 0.6241], ["N", 0.3992, 0.1623, 0.9646], ["O", 0.1634, 0.8338, 0.6108], ["Al", 0.5954, 0.4002, 0.7432], ["N", 0.2818, 0.4909, 0.9092], ["La", 0.9622, 0.5882, 0.8378], ["O", 0.6542, 0.8211, 0.6108], ["O", 0.0043, 0.5217, 0.6101], ["Al", 0.988, 0.2603, 0.8348], ["Al", 0.4974, 0.1648, 0.7724], ["O", 0.7159, 0.7561, 0.8479], ["O", 0.9793, 0.477, 0.9645], ["La", 0.3641, 0.7339, 0.8076], ["La", 0.9256, 0.944, 0.882], ["O", 0.389, 0.4103, 0.6677], ["La", 0.4831, 0.6496, 0.6447], ["N", 0.4304, 0.4071, 0.8656], ["N", 0.5375, 0.2094, 0.7341], ["La", 0.0615, 0.1421, 0.7434], ["O", 0.0185, 0.5106, 0.8979], ["N", 0.2871, 0.5349, 0.7107], ["O", 0.5369, 0.0119, 0.6097], ["N", 0.803, 0.6352, 0.9625], ["La", 0.276, 0.9089, 0.8626], ["La", 0.4551, 0.8904, 0.9462], ["La", 0.8617, 0.3525, 0.7712], ["O", 0.5436, 0.5072, 0.7241], ["O", 0.3187, 0.0623, 0.7849], ["O", 0.1339, 0.9437, 0.6629], ["La", 0.0535, 0.4189, 0.6806], ["Al", 0.3274, 0.5084, 0.9468], ["N", 0.4947, 0.5124, 0.9614], ["La", 0.7717, 0.0474, 0.6317], ["N", 0.0949, 0.9817, 0.846]]}, "structure_after_r2scan": {"lattice_angstrom": [[9.228, 5.328, 0.0], [-9.228, 5.328, 0.0], [0.0, 0.0, 47.531]], "sites_fractional": [["Si", 0.9971, 0.5049, 0.5756], ["Si", 0.1646, 0.8328, 0.5767], ["Si", 0.9989, 0.0035, 0.5786], ["Si", 0.1689, 0.3406, 0.5811], ["Si", 0.3357, 0.6705, 0.5743], ["Si", 0.3351, 0.1657, 0.5795], ["Si", 0.501, 0.4979, 0.5777], ["Si", 0.6599, 0.825, 0.5763], ["Si", 0.5038, 0.0003, 0.576], ["Si", 0.6691, 0.3353, 0.5777], ["Si", 0.8305, 0.6666, 0.5771], ["Si", 0.8345, 0.1704, 0.5672], ["C", 0.166, 0.6677, 0.5623], ["C", 0.3347, 0.0003, 0.5643], ["C", 0.1679, 0.1703, 0.5661], ["C", 0.3344, 0.5005, 0.5639], ["C", 0.5014, 0.8349, 0.5621], ["C", 0.5, 0.3311, 0.5645], ["C", 0.665, 0.6646, 0.563], ["C", 0.8302, 0.9987, 0.5638], ["C", 0.6668, 0.169, 0.5623], ["C", 0.8317, 0.5011, 0.563], ["C", 0.9984, 0.8365, 0.5642], ["C", 0.0024, 0.3375, 0.5637], ["Si", 0.1662, 0.6672, 0.5233], ["Si", 0.3331, 0.9999, 0.5243], ["Si", 0.168, 0.1679, 0.5252], ["Si", 0.3336, 0.499, 0.5243], ["Si", 0.4997, 0.8329, 0.5232], ["Si", 0.4997, 0.333, 0.5245], ["Si", 0.6656, 0.6655, 0.5238], ["Si", 0.8326, 0.9987, 0.523], ["Si", 0.6658, 0.1673, 0.5225], ["Si", 0.8327, 0.5006, 0.5237], ["Si", 0.0001, 0.8343, 0.5244], ["Si", 0.0017, 0.3349, 0.523], ["C", 0.1667, 0.5, 0.5105], ["C", 0.3333, 0.8333, 0.5105], ["C", 0.1667, 1.0, 0.5105], ["C", 0.3333, 0.3333, 0.5105], ["C", 0.5, 0.6667, 0.5105], ["C", 0.5, 0.1667, 0.5105], ["C", 0.6667, 0.5, 0.5105], ["C", 0.8333, 0.8333, 0.5105], ["C", 0.6667, 1.0, 0.5105], ["C", 0.8333, 0.3333, 0.5105], ["C", 0.0, 0.6667, 0.5105], ["C", 0.0, 0.1667, 0.5105], ["Si", 0.1667, 0.5, 0.4706], ["Si", 0.3333, 0.8333, 0.4706], ["Si", 0.1667, 1.0, 0.4706], ["Si", 0.3333, 0.3333, 0.4706], ["Si", 0.5, 0.6667, 0.4706], ["Si", 0.5, 0.1667, 0.4706], ["Si", 0.6667, 0.5, 0.4706], ["Si", 0.8333, 0.8333, 0.4706], ["Si", 0.6667, 1.0, 0.4706], ["Si", 0.8333, 0.3333, 0.4706], ["Si", 0.0, 0.6667, 0.4706], ["Si", 0.0, 0.1667, 0.4706], ["C", 0.1667, 0.6667, 0.4573], ["C", 0.3333, 0.0, 0.4573], ["C", 0.1667, 0.1667, 0.4573], ["C", 0.3333, 0.5, 0.4573], ["C", 0.5, 0.8333, 0.4573], ["C", 0.5, 0.3333, 0.4573], ["C", 0.6667, 0.6667, 0.4573], ["C", 0.8333, 0.0, 0.4573], ["C", 0.6667, 0.1667, 0.4573], ["C", 0.8333, 0.5, 0.4573], ["C", 0.0, 0.8333, 0.4573], ["C", 0.0, 0.3333, 0.4573], ["Si", 0.1667, 0.6667, 0.4176], ["Si", 0.3333, 0.0, 0.4176], ["Si", 0.1667, 0.1667, 0.4176], ["Si", 0.3333, 0.5, 0.4176], ["Si", 0.5, 0.8333, 0.4176], ["Si", 0.5, 0.3333, 0.4176], ["Si", 0.6667, 0.6667, 0.4176], ["Si", 0.8333, 0.0, 0.4176], ["Si", 0.6667, 0.1667, 0.4176], ["Si", 0.8333, 0.5, 0.4176], ["Si", 0.0, 0.8333, 0.4176], ["Si", 0.0, 0.3333, 0.4176], ["C", 1.0, 0.5, 0.4045], ["C", 0.1667, 0.8333, 0.4045], ["C", 0.0, 0.0, 0.4045], ["C", 0.1667, 0.3333, 0.4045], ["C", 0.3333, 0.6667, 0.4045], ["C", 0.3333, 0.1667, 0.4045], ["C", 0.5, 0.5, 0.4045], ["C", 0.6667, 0.8333, 0.4045], ["C", 0.5, 1.0, 0.4045], ["C", 0.6667, 0.3333, 0.4045], ["C", 0.8333, 0.6667, 0.4045], ["C", 0.8333, 0.1667, 0.4045], ["Si", 1.0, 0.5, 0.3647], ["Si", 0.1667, 0.8333, 0.3647], ["Si", 0.0, 0.0, 0.3647], ["Si", 0.1667, 0.3333, 0.3647], ["Si", 0.3333, 0.6667, 0.3647], ["Si", 0.3333, 0.1667, 0.3647], ["Si", 0.5, 0.5, 0.3647], ["Si", 0.6667, 0.8333, 0.3647], ["Si", 0.5, 1.0, 0.3647], ["Si", 0.6667, 0.3333, 0.3647], ["Si", 0.8333, 0.6667, 0.3647], ["Si", 0.8333, 0.1667, 0.3647], ["C", 0.1667, 0.6667, 0.3514], ["C", 0.3333, 0.0, 0.3514], ["C", 0.1667, 0.1667, 0.3514], ["C", 0.3333, 0.5, 0.3514], ["C", 0.5, 0.8333, 0.3514], ["C", 0.5, 0.3333, 0.3514], ["C", 0.6667, 0.6667, 0.3514], ["C", 0.8333, 0.0, 0.3514], ["C", 0.6667, 0.1667, 0.3514], ["C", 0.8333, 0.5, 0.3514], ["C", 0.0, 0.8333, 0.3514], ["C", 0.0, 0.3333, 0.3514], ["H", 0.1667, 0.6667, 0.3289], ["H", 0.3333, 0.0, 0.3289], ["H", 0.1667, 0.1667, 0.3289], ["H", 0.3333, 0.5, 0.3289], ["H", 0.5, 0.8333, 0.3289], ["H", 0.5, 0.3333, 0.3289], ["H", 0.6667, 0.6667, 0.3289], ["H", 0.8333, 0.0, 0.3289], ["H", 0.6667, 0.1667, 0.3289], ["H", 0.8333, 0.5, 0.3289], ["H", 0.0, 0.8333, 0.3289], ["H", 0.0, 0.3333, 0.3289], ["Si", 0.9958, 0.4892, 0.9988], ["Si", 0.165, 0.8306, 0.0006], ["Si", 0.0008, 0.9994, 0.9965], ["Si", 0.1729, 0.3323, 0.9989], ["Si", 0.3285, 0.6641, 0.9969], ["Si", 0.3519, 0.1583, 0.0017], ["Si", 0.5007, 0.5023, 0.9973], ["Si", 0.6655, 0.8325, 0.9986], ["Si", 0.4913, 0.0185, 0.0023], ["Si", 0.669, 0.3357, 0.0084], ["Si", 0.8315, 0.6635, 0.9974], ["Si", 0.8326, 0.1616, 0.0006], ["C", 0.1618, 0.6604, 0.012], ["C", 0.323, 0.9899, 0.0179], ["C", 0.1756, 0.1647, 0.0105], ["C", 0.3353, 0.5012, 0.0124], ["C", 0.4976, 0.8411, 0.0102], ["C", 0.5016, 0.3378, 0.014], ["C", 0.6654, 0.6658, 0.0124], ["C", 0.834, 0.9974, 0.0131], ["C", 0.6703, 0.1685, 0.0149], ["C", 0.8373, 0.5014, 0.0137], ["C", 0.9976, 0.8314, 0.0117], ["C", 0.0022, 0.3277, 0.0126], ["Si", 0.1657, 0.6651, 0.0521], ["Si", 0.3303, 0.9971, 0.0552], ["Si", 0.1684, 0.1654, 0.0518], ["Si", 0.3341, 0.5009, 0.0521], ["Si", 0.4988, 0.835, 0.0517], ["Si", 0.4993, 0.3351, 0.0539], ["Si", 0.6665, 0.667, 0.0521], ["Si", 0.834, 0.999, 0.0525], ["Si", 0.6676, 0.1661, 0.0544], ["Si", 0.8349, 0.5014, 0.0536], ["Si", 0.9989, 0.8332, 0.0518], ["Si", 0.0013, 0.3325, 0.0525], ["C", 0.1667, 0.5, 0.0661], ["C", 0.3333, 0.8333, 0.0661], ["C", 0.1667, 1.0, 0.0661], ["C", 0.3333, 0.3333, 0.0661], ["C", 0.5, 0.6667, 0.0661], ["C", 0.5, 0.1667, 0.0661], ["C", 0.6667, 0.5, 0.0661], ["C", 0.8333, 0.8333, 0.0661], ["C", 0.6667, 1.0, 0.0661], ["C", 0.8333, 0.3333, 0.0661], ["C", 0.0, 0.6667, 0.0661], ["C", 0.0, 0.1667, 0.0661], ["Si", 0.1667, 0.5, 0.1059], ["Si", 0.3333, 0.8333, 0.1059], ["Si", 0.1667, 1.0, 0.1059], ["Si", 0.3333, 0.3333, 0.1059], ["Si", 0.5, 0.6667, 0.1059], ["Si", 0.5, 0.1667, 0.1059], ["Si", 0.6667, 0.5, 0.1059], ["Si", 0.8333, 0.8333, 0.1059], ["Si", 0.6667, 1.0, 0.1059], ["Si", 0.8333, 0.3333, 0.1059], ["Si", 0.0, 0.6667, 0.1059], ["Si", 0.0, 0.1667, 0.1059], ["C", 0.1667, 0.6667, 0.1192], ["C", 0.3333, 0.0, 0.1192], ["C", 0.1667, 0.1667, 0.1192], ["C", 0.3333, 0.5, 0.1192], ["C", 0.5, 0.8333, 0.1192], ["C", 0.5, 0.3333, 0.1192], ["C", 0.6667, 0.6667, 0.1192], ["C", 0.8333, 0.0, 0.1192], ["C", 0.6667, 0.1667, 0.1192], ["C", 0.8333, 0.5, 0.1192], ["C", 0.0, 0.8333, 0.1192], ["C", 0.0, 0.3333, 0.1192], ["Si", 0.1667, 0.6667, 0.1589], ["Si", 0.3333, 0.0, 0.1589], ["Si", 0.1667, 0.1667, 0.1589], ["Si", 0.3333, 0.5, 0.1589], ["Si", 0.5, 0.8333, 0.1589], ["Si", 0.5, 0.3333, 0.1589], ["Si", 0.6667, 0.6667, 0.1589], ["Si", 0.8333, 0.0, 0.1589], ["Si", 0.6667, 0.1667, 0.1589], ["Si", 0.8333, 0.5, 0.1589], ["Si", 0.0, 0.8333, 0.1589], ["Si", 0.0, 0.3333, 0.1589], ["C", 1.0, 0.5, 0.172], ["C", 0.1667, 0.8333, 0.172], ["C", 0.0, 0.0, 0.172], ["C", 0.1667, 0.3333, 0.172], ["C", 0.3333, 0.6667, 0.172], ["C", 0.3333, 0.1667, 0.172], ["C", 0.5, 0.5, 0.172], ["C", 0.6667, 0.8333, 0.172], ["C", 0.5, 1.0, 0.172], ["C", 0.6667, 0.3333, 0.172], ["C", 0.8333, 0.6667, 0.172], ["C", 0.8333, 0.1667, 0.172], ["Si", 1.0, 0.5, 0.2119], ["Si", 0.1667, 0.8333, 0.2119], ["Si", 0.0, 0.0, 0.2119], ["Si", 0.1667, 0.3333, 0.2119], ["Si", 0.3333, 0.6667, 0.2119], ["Si", 0.3333, 0.1667, 0.2119], ["Si", 0.5, 0.5, 0.2119], ["Si", 0.6667, 0.8333, 0.2119], ["Si", 0.5, 1.0, 0.2119], ["Si", 0.6667, 0.3333, 0.2119], ["Si", 0.8333, 0.6667, 0.2119], ["Si", 0.8333, 0.1667, 0.2119], ["C", 0.1667, 0.6667, 0.2252], ["C", 0.3333, 0.0, 0.2252], ["C", 0.1667, 0.1667, 0.2252], ["C", 0.3333, 0.5, 0.2252], ["C", 0.5, 0.8333, 0.2252], ["C", 0.5, 0.3333, 0.2252], ["C", 0.6667, 0.6667, 0.2252], ["C", 0.8333, 0.0, 0.2252], ["C", 0.6667, 0.1667, 0.2252], ["C", 0.8333, 0.5, 0.2252], ["C", 0.0, 0.8333, 0.2252], ["C", 0.0, 0.3333, 0.2252], ["H", 0.1667, 0.6667, 0.2477], ["H", 0.3333, 0.0, 0.2477], ["H", 0.1667, 0.1667, 0.2477], ["H", 0.3333, 0.5, 0.2477], ["H", 0.5, 0.8333, 0.2477], ["H", 0.5, 0.3333, 0.2477], ["H", 0.6667, 0.6667, 0.2477], ["H", 0.8333, 0.0, 0.2477], ["H", 0.6667, 0.1667, 0.2477], ["H", 0.8333, 0.5, 0.2477], ["H", 0.0, 0.8333, 0.2477], ["H", 0.0, 0.3333, 0.2477], ["N", 0.1939, 0.6318, 0.6589], ["La", 0.5182, 0.6674, 0.8788], ["Al", 0.3714, 0.108, 0.7114], ["O", 0.1492, 0.1609, 0.9046], ["La", 0.0044, 0.2865, 0.9272], ["O", 0.3432, 0.4686, 0.8051], ["O", 0.6975, 0.3947, 0.8527], ["Al", 0.368, 0.3982, 0.705], ["O", 0.678, 0.3241, 0.6114], ["O", 0.5923, 0.8763, 0.7301], ["La", 0.2259, 0.0651, 0.9386], ["O", 0.9254, 0.1543, 0.6664], ["N", 0.0764, 0.1678, 0.8086], ["O", 0.2688, 0.6768, 0.7587], ["La", 0.2665, 0.1445, 0.8252], ["O", 0.8327, 0.1257, 0.7442], ["O", 0.973, 0.8924, 0.7684], ["O", 0.4613, 0.1369, 0.6769], ["O", 0.1871, 0.3443, 0.9642], ["Al", 0.1574, 0.358, 0.7977], ["Al", 0.672, 0.9814, 0.7605], ["O", 0.5554, 0.33, 0.7802], ["N", 0.8049, 0.072, 0.8419], ["N", 0.8182, 0.0571, 0.9126], ["La", 0.1349, 0.8077, 0.7701], ["O", 0.8491, 0.6213, 0.8078], ["Al", 0.5355, 0.2952, 0.8738], ["O", 0.5051, 0.8979, 0.8381], ["O", 0.4615, 0.8609, 0.8988], ["La", 0.969, 0.676, 0.6453], ["O", 0.1847, 0.847, 0.9664], ["La", 0.3635, 0.7709, 0.7085], ["N", 0.6319, 0.0961, 0.7854], ["N", 0.2426, 0.9128, 0.719], ["La", 0.5889, 0.3722, 0.6507], ["N", 0.8126, 0.3828, 0.6818], ["Al", 0.2585, 0.3193, 0.885], ["O", 0.1166, 0.3535, 0.7619], ["O", 0.3359, 0.6791, 0.6087], ["La", 0.6557, 0.3481, 0.9474], ["O", 0.5067, 0.4946, 0.6119], ["O", 0.1, 0.3187, 0.867], ["N", 0.3249, 0.658, 0.961], ["La", 0.7369, 0.7284, 0.7138], ["O", 0.8113, 0.1454, 0.9663], ["Al", 0.8828, 0.5104, 0.7114], ["O", 0.6752, 0.6416, 0.6704], ["La", 0.1617, 0.1612, 0.6458], ["N", 0.0091, 0.3911, 0.8136], ["La", 0.596, 0.4908, 0.8196], ["La", 0.0261, 0.6637, 0.9344], ["Al", 0.1854, 0.5074, 0.7415], ["O", 0.0204, 0.4861, 0.7275], ["O", 0.1275, 0.8724, 0.9079], ["O", 0.8233, 0.658, 0.6108], ["La", 0.3511, 0.9313, 0.6433], ["O", 0.9617, 0.9413, 0.7091], ["O", 0.2754, 0.2085, 0.7143], ["Al", 0.8243, 0.9932, 0.9483], ["O", 0.2724, 0.6351, 0.8586], ["O", 0.9453, 0.6893, 0.7001], ["La", 0.6571, 0.0816, 0.878], ["O", 0.1834, 0.7481, 0.8155], ["O", 0.3349, 0.1569, 0.6142], ["N", 0.6674, 0.8295, 0.9624], ["N", 0.1623, 0.3651, 0.6168], ["N", 0.5822, 0.2492, 0.9095], ["Al", 0.1693, 0.5006, 0.8819], ["Al", 0.6764, 0.6703, 0.9471], ["O", 0.783, 0.4889, 0.7423], ["La", 0.8807, 0.8784, 0.8135], ["O", 0.665, 0.8722, 0.7901], ["O", 0.9786, 0.0166, 0.6124], ["N", 0.9988, 0.0134, 0.9606], ["La", 0.683, 0.1346, 0.6992], ["O", 0.7039, 0.7039, 0.9107], ["Al", 0.656, 0.9992, 0.8158], ["O", 0.5623, 0.9159, 0.6667], ["Al", 0.0806, 0.8774, 0.6992], ["O", 0.4426, 0.1126, 0.8601], ["Al", 0.1721, 0.5426, 0.6243], ["N", 0.4505, 0.1169, 0.9735], ["O", 0.1598, 0.8259, 0.6107], ["Al", 0.5939, 0.3743, 0.7434], ["N", 0.2822, 0.4719, 0.9087], ["La", 0.9555, 0.5529, 0.8386], ["O", 0.654, 0.8191, 0.6105], ["O", 0.0071, 0.5163, 0.61], ["Al", 0.9817, 0.2271, 0.835], ["Al", 0.4956, 0.1396, 0.7726], ["O", 0.6683, 0.7091, 0.8429], ["O", 0.9666, 0.4613, 0.9647], ["La", 0.3668, 0.6969, 0.8074], ["La", 0.9432, 0.9329, 0.8866], ["O", 0.3768, 0.385, 0.6675], ["La", 0.4865, 0.6389, 0.6452], ["N", 0.4189, 0.3705, 0.8641], ["N", 0.5352, 0.1824, 0.734], ["La", 0.0562, 0.1072, 0.7458], ["O", 0.0204, 0.501, 0.8978], ["N", 0.284, 0.5094, 0.7106], ["O", 0.5314, 0.01, 0.6097], ["N", 0.8169, 0.6347, 0.9619], ["La", 0.2746, 0.8703, 0.8624], ["La", 0.4767, 0.8875, 0.9437], ["La", 0.857, 0.3278, 0.7718], ["O", 0.5347, 0.4723, 0.7234], ["O", 0.3149, 0.0405, 0.7843], ["O", 0.1255, 0.9212, 0.6632], ["La", 0.0607, 0.4006, 0.6801], ["Al", 0.3359, 0.5023, 0.9464], ["N", 0.5017, 0.4984, 0.9604], ["La", 0.7632, 0.0404, 0.6324], ["N", 0.0775, 0.9347, 0.8478]]}, "definitions": "The barrier for holes is the channel's valence edge less the insulator's, and that for electrons is the insulator's conduction edge less the channel's. By our own rule, the glass's valence edge passes over one filled level for every 20 anions, which in oxides usually puts it 0.2 to 0.7 eV under the highest, and with nitrogen can put it further. Its conduction edge passes over up to as many empty levels that are spread over fewer than ten atoms.", "run_times": ["r²SCAN and HSE06 on the channel's crystal (8 atoms): 8 s on 16 vCPUs (Intel Xeon).", "melt, quench and vibrations of the glass with PET-MAD, 6 runs (104 atoms): 1,958 to 2,063 s each on 4 vCPUs (AMD EPYC).", "r²SCAN relaxation of the glass in the DFT code, 6 runs (104 atoms): 198 to 858 s each on 16 vCPUs (AMD EPYC, Intel Xeon).", "levels of the glass in the DFT code, once with HSE06 and twice with dielectric-dependent PBE0, 6 runs (104 atoms): 335 to 653 s each on 16 vCPUs (AMD EPYC, Intel Xeon).", "melt and quench of the insulator on the channel with PET-MAD, 10 runs (282 atoms): 725 to 1,823 s each on 16 vCPUs (AMD EPYC, Intel Xeon).", "r²SCAN relaxation of the stack in the DFT code, 10 runs (378 atoms): 339 to 571 s each on 16 vCPUs (AMD EPYC, Intel Xeon)."]}